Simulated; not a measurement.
{"formula": "Na2CuSiS4", "space_group": "I-4", "property": "relaxed structure and formation energy", "method": {"name": "r²SCAN", "program": "dft", "known_error": "On compounds other than oxides and halides in our tests, it missed measured formation enthalpies by 0.06 eV per atom and volumes by 1.6% on average. Its competing phases and elements may have used any of our builds. Put on one zero, their energies agreed within 0.13 meV per atom in nine of ten, but about one magnetic run in fifty ended in another state."}, "notes": ["A learned potential took the relaxation's first steps, and DFT finished it. No distortion of lower symmetry was looked for, except any that an order of spins or orbitals brings, so the crystal may be unstable against one.", "The hull is built from a list of measured and predicted phases of these elements, in the same method. Most of those were relaxed by a learned potential and then loosely by DFT, which in a few left the potential's cell as it was.", "In our tests the cohesive energies of 22 transition metals missed by 0.4 eV per atom on average, and a compound carries its elements' errors in proportion.", "A label such as Na1 counts that element's sites, in the structure's order.", "The formation energy is relative to bcc Na, fcc Cu, diamond Si and orthorhombic S₈.", "Our list of phases has no other structure of this formula, so none was compared.", "r²SCAN can choose the wrong magnetic order, or give one to a crystal that really has none."], "caution": "Some of these results are doubtful; see the notes after them.", "values": {"formation_energy_eV_per_atom": -0.926, "energy_above_hull_meV_per_atom": 42, "cohesive_energy_eV_per_atom": 3.74, "band_gap_eV": 0.44, "gap_is_direct": false, "least_direct_gap_eV": 0.79, "density_g_per_cm3": 2.69, "volume_Å3_per_atom": 20.5, "magnetic_order": "ferromagnetic", "kind_of_order_is_decided_in_this_method": true, "net_moment_μB_per_formula_unit": 1.0, "dimensions_of_bonding": 3, "is_polar": false, "nearest_neighbours_Å": {"Si–S": 2.13, "Cu–S": 2.28, "Na–S": 2.73}, "neighbours": {"Na1": "4 S at 2.73 Å [NaS₄, with angles of 95 and 146°]", "Na2": "8 S (4 at 3.04 and 4 at 3.27 Å) [NaS₈ triangular dodecahedron]", "Cu": "4 S at 2.28 Å [CuS₄, with angles of 97 and 139°]", "Si": "4 S at 2.13 Å [SiS₄ tetrahedron, angles 106 to 117°]", "S": "1 Si at 2.13 Å, 1 Cu at 2.28 Å (Si–S–Cu 118°) and 3 Na (1 at 2.73, 1 at 3.04 and 1 at 3.27 Å)"}, "shortest_distances_of_other_pairs_Å": {"Na–Na": 3.79, "Na–Cu": 3.79, "Na–Si": 3.79, "Cu–Si": 3.79}, "lowest_mixture_of_other_formulas": [{"formula": "Na2SiS3", "space_group": "P2_1/c", "share_of_atoms": 0.75, "formation_energy_eV_per_atom": -1.194, "structure_is_by_analogy": true}, {"formula": "CuS", "space_group": "R-3m", "share_of_atoms": 0.25, "formation_energy_eV_per_atom": -0.293, "structure_is_from": "our own calculations"}], "energy_above_that_mixture_meV_per_atom": 42}, "structure": {"cell": {"a": 6.546, "c": 7.656}, "sites": [["Na", "2a", 0, 0, 0], ["Na", "2c", 0, 0.5, 0.25], ["Cu", "2b", 0, 0, 0.5], ["Si", "2d", 0, 0.5, 0.75], ["S", "8g", 0.169, 0.2791, 0.6048]], "relaxed_in": "r²SCAN", "before_relaxation": {"source": "a calculated one from the Open Quantum Materials Database", "space_group": "I-4", "cell": {"a": 6.51, "c": 7.876}, "sites": [["Na", "2a", 0, 0, 0], ["Na", "2c", 0, 0.5, 0.25], ["Cu", "2b", 0, 0, 0.5], ["Si", "2d", 0, 0.5, 0.75], ["S", "8g", 0.1717, 0.2764, 0.6098]]}}, "notes_on_the_results": {"notes": ["Through its 4 S, Na1 shares edges with 4 Na, and corners with 4 Cu and 4 Si. Through its 8 S, Na2 shares edges with 4 Na, 4 Cu and 2 Si, and corners with 8 Na and 4 Si. Through its 4 S, Cu shares edges with 4 Na, and corners with 4 Na and 4 Si. Through its 4 S, Si shares edges with 2 Na, and corners with 8 Na and 4 Cu.", "The CuS in the mixture lies 8 meV per atom below a measured form, which is in space group P6_3/mmc (COD 9009723).", "The band gap runs from the top of the valence bands at the zone-boundary point k = (0, 0, 1) in the majority spin to the bottom of the conduction bands at a point near k = (0, 0, 0.37) in the other. The least direct gap within one spin lies at a point near k = (0.19, 0.63, 0). Here k is in the reciprocal axes of the conventional cell.", "Without a U, the gap in r²SCAN of a compound with moments on an open d shell can be several times too narrow."]}, "run_times": {"relaxation_and_ground_state": ["The learned potential PET-MAD, first guess at the structure, which DFT may not use (8 atoms): 17 s on 4 vCPUs (AMD EPYC).", "r²SCAN single point, 7 runs: from 8 s (8 atoms, 4×4×4 k-mesh, spin-polarised) to 34 s (8 atoms, 256 k-points, spin-polarised) on 4 vCPUs (Intel Xeon), summing to 2.0 min.", "r²SCAN single point, 4 runs (spin-polarised): from 10 s (16 atoms, 32 k-points, light settings) to 1.7 min (32 atoms, 64 k-points) on 16 vCPUs (Intel Xeon), summing to 2.7 min.", "r²SCAN relaxation (8 atoms, 108 k-points, spin-polarised, 6 steps): 29 s on 16 vCPUs (Intel Xeon).", "r²SCAN single point with band energies (8 atoms, 256 k-points, bands at 129 k-points, spin-polarised): 20 s on 16 vCPUs (Intel Xeon).", "r²SCAN single point with band energies, 2 runs (8 atoms, 256 k-points, spin-polarised): 33 s (bands at 15 k-points) and 34 s (bands at 29 k-points) on 4 vCPUs (Intel Xeon).", "Together these used 70 vCPU-minutes."]}}